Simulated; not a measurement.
{"formula": "MgCO3", "space_group": "R-3c", "property": "the electronic and static permittivities, Born charges and optical vibrations at Γ", "method": {"name": "the dielectric response, starting from the crystal as relaxed in revPBE+D3", "program": "our DFT code", "run_in": "revPBE+D3", "as_run": ["Our DFT code calculated the response to a field and the vibrations at Γ by perturbation theory in revPBE+D3, for the relaxed crystal."], "by_quantity": ["birefringence: revPBE+D3, of the electrons alone, at long wavelengths; in size", "refractive index: revPBE+D3, of the electrons alone, at long wavelengths"], "in_general": "Perturbation theory gives the electronic permittivity and, except in most magnets, the Born charges. Where it can't take the ground state's functional, another stands in. Harmonic vibrations give the ions' part. Against measurements, r²SCAN's electronic permittivity was typically 5% off (HSE06's 2%), at worst 31% high or 66% low, and the top frequency 3%. Across 120 crystals, r²SCAN's static permittivity was typically 4% off below 20, and 21% above. Our DFT code gives the electrons' response and force constants. A repeat uses VASP. Our own scripts take slopes where runs give only forces or Berry phases, impose symmetry and sum rules, find the modes, and apply Gonze and Lee's formulas."}, "notes": ["Our DFT code calculated the response to a field and the vibrations at Γ by perturbation theory in revPBE+D3, for the relaxed crystal."], "values": {"electronic_permittivity": 2.76, "static_permittivity": 6.9, "refractive_index": 1.66, "birefringence": 0.195, "lowest_optical_vibration_at_Γ_in_cm⁻¹": 210, "highest_vibration_at_Γ_without_the_longitudinal_shift_in_cm⁻¹": 1420, "highest_vibration_at_Γ_with_the_longitudinal_shift_in_cm⁻¹": 1561}, "structure": {"cell": {"a": 4.673, "c": 15.041}, "sites": [["Mg", "6b", 0, 0, 0], ["C", "6a", 0, 0, 0.25], ["O", "18e", 0.2769, 0, 0.25]], "relaxed_in": "revPBE+D3", "starting_structure": "a measured one from the Crystallography Open Database"}, "notes_on_the_results": {"notes": ["Electronic permittivity ε∞, with the ions held: 2.97 in the plane of a and b and 2.33 along c, with a mean of 2.76. Well below the gap and above the vibrations, the mean gives a refractive index of 1.660, and the birefringence is 0.195, with the lower index for a field along c.", "Born charges in e, as means over directions: Mg +2.25, C +2.17 (principal values +0.45, +3.03 and +3.03), O −1.47 (principal values −2.40, −1.22 and −0.80).", "Static permittivity, with the ions free and the cell held: 7.52 in the plane of a and b and 5.79 along c, with a mean of 6.94. Of the 4.19 that the ions add to the mean, 1.65 comes from the vibration at 355 cm⁻¹ (kinetic energy 57% Mg and 39% O), 0.76 from that at 224 cm⁻¹ (63% O and 35% Mg) and 0.62 from that at 222 cm⁻¹ (82% O and 18% Mg). The polar vibrations' mean frequency, weighted by what each adds and taken over inverse squares, is 298 cm⁻¹.", "Optical vibrations at Γ, without the longitudinal shift, run from 210 to 1420 cm⁻¹, and number 27. The lowest one's kinetic energy is 82% O and 18% C, and the highest one's 75% C and 25% O. With the field that a long polar wave brings, the highest frequency in any direction is 1561 cm⁻¹."]}, "run_times": {"this_calculation": ["Our DFT code, revPBE+D3 DFPT Γ-point phonons, permittivity and Born charges with their ground state (10 atoms, 108 k-points): 1.7 min on 4 vCPUs (Intel Xeon)."]}}